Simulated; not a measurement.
{"material": "amorphous Zr₆₄Hf₃₆ oxide", "nominal_atomic_percent": {"Hf": 12.0, "O": 66.67, "Zr": 21.33}, "how_its_cells_were_made": "The learned potential PET-MAD-S 1.6 cooled 6 melts of about 100 atoms (starting temperature 4000 to 4500 K) at 88 to 98 K/ps, with its pressure corrected to DFT's, to 45% of their starting temperature, and then to 300 K in a few ps. VASP, in r²SCAN+rVV10 without spin, then relaxed each glass's atoms and volume at 0 K. Springs kept the hot anions from pairing. So fast a quench leaves more disorder than a real glass has, and the composition may really crystallise or unmix.", "cells": 6, "density": {"method": "The volume that VASP's r²SCAN+rVV10 gave after the learned potential's quench.", "known_error": "It was 4% from the measured density (root mean square) in 45 oxide glasses and dense films.", "g_per_cm3": 6.92}, "thermal_conductivity": {"method": "Calculated by the harmonic theory of Allen and Feldman, in r²SCAN+rVV10 without spin, by our plane-wave PAW DFT code. That relaxed each cell's atoms again at its volume, to 0.003 eV/Å, and found its force constants by perturbation theory, at 500 eV and Γ. They were interpolated to 4×4×4 wavevectors, with the long-ranged forces of the Born charges. A mode's diffusivity sums its couplings to the others by the heat flux, and we gave that sum's delta function a Gaussian's standard deviation of 1.1 to 1.2 meV, which is four spacings of the lower half of the modes. The modes have Bose–Einstein statistics, and the structure is frozen at every temperature. Anharmonicity, the long free paths of sound waves, any electrons' heat and a film's interfaces are left out.", "known_error": "It usually reads low, and it failed its check on films. For about 55 bulk oxide glasses at room temperature, it gave a median 0.8 of the measured value, and 0.65 to 1.1 for eight in ten. About a quarter of those were measured as diffusivities, which we multiplied by our own heat capacities. For 19 oxide and nitride films the median was 0.8 too, but that range was 0.5 to 1.6, and it predicted the changes between one laboratory's films no better than assuming none. In–Zn and In–Ga–Zn oxides read 0.45 to 0.75, and no oxide of Hf or Zr could be checked. Other temperatures are nearly unchecked, and the cold values can be much lower still, as Si₃N₄'s was at 100 K.", "numerical_tests": "In tests on three to fourteen oxide cells each, other k-points, a higher cutoff or HSE06 moved the value at 300 K by under 2%. Twice the atoms moved Al₂O₃'s by 2%, and SiO₂'s by −1 ± 8%. VASP's force constants, with our own sum, agreed within 3% in two cells.", "cautions": ["Some of these results are doubtful; see the notes after them."], "at_300_k_w_per_m_k": 0.949, "its_standard_error_over_the_cells": 0.02, "by_cell_at_300_k_w_per_m_k": {"1": 1.03, "2": 0.889, "3": 0.929, "4": 0.921, "5": 0.988, "6": 0.939}, "thermal_diffusivity_at_300_k_mm2_per_s": 0.373, "by_temperature_w_per_m_k": {"100 K": 0.445, "150 K": 0.638, "200 K": 0.779, "250 K": 0.878, "300 K": 0.949, "400 K": 1.04, "500 K": 1.08, "600 K": 1.11}, "notes_on_the_results": {"cautions": ["In cell 1, the Bragg reflections are near or over our limit for a glass, so there may be some crystalline order.", "In cells 3 and 5, some interpolated modes away from Γ are imaginary, and are left out.", "In cell 3, halving or doubling the Gaussian changes the value at 100 K by 13%."]}}, "minimum_thermal_conductivity": {"method": "Cahill and Pohl's formula, for comparison, with the speeds of sound from Voigt's averages of VASP's r²SCAN+rVV10 elastic constants. For those a learned potential proposed how the ions follow a strain.", "known_error": "For about 75 oxides and nitrides, the value at 300 K was a median 1.0 times the measured one, and 0.7 to 1.6 for eight in ten. Such cells' Young's moduli average about a fifth under the measured ones, so the speeds are probably a tenth low.", "longitudinal_and_transverse_speeds_km_per_s": [5.4, 2.78], "at_300_k_w_per_m_k": 1.0, "at_high_temperature_w_per_m_k": 1.1}, "thermodynamics": {"method": "Our harmonic sums over the same r²SCAN+rVV10 modes of our DFT code, at constant volume.", "known_error": "They weren't checked against measurements. They leave out anharmonicity, expansion, the glass transition and the configurational entropy.", "heat_capacity_j_per_g_k": {"100 K": 0.144, "150 K": 0.224, "200 K": 0.287, "250 K": 0.333, "300 K": 0.367, "400 K": 0.409, "500 K": 0.433, "600 K": 0.447}, "vibrational_entropy_at_300_k_j_per_k_and_mole_of_atoms": 19.3, "zero_point_energy_mev_per_atom": 68.0}, "vibrations": {"method": "Our sums over the same harmonic r²SCAN+rVV10 modes and Allen–Feldman diffusivities of our DFT code, with the cells pooled. A participation ratio is 1 where all atoms share a mode's energy equally.", "known_error": "They weren't checked against measurements. In four cells of various glasses, VASP's wavenumbers agreed within about 5 cm⁻¹ (root mean square). So small a cell describes the lowest band poorly, and overstates a localised mode's participation ratio.", "columns": ["per cent of the modes", "their mean diffusivity in mm²/s", "per cent of the conductivity at 300 K", "their mean participation ratio at Γ", "per cent of the infrared intensity at Γ, by the Born charges of every cell"], "by_wavenumber_per_cm": {"0 to 50": [1.3, 1.055, 4.9, 0.18, 0.1], "50 to 100": [6.3, 0.524, 11.5, 0.22, 0.7], "100 to 150": [9.0, 0.437, 13.5, 0.27, 1.4], "150 to 200": [8.6, 0.414, 11.9, 0.36, 2.9], "200 to 250": [9.1, 0.369, 10.7, 0.41, 7.2], "250 to 300": [8.5, 0.347, 9.1, 0.42, 12.4], "300 to 350": [7.9, 0.33, 7.6, 0.41, 16.0], "350 to 400": [7.2, 0.328, 6.4, 0.4, 15.1], "400 to 450": [7.7, 0.332, 6.5, 0.39, 14.3], "450 to 500": [7.3, 0.32, 5.5, 0.36, 10.1], "500 to 550": [6.8, 0.294, 4.3, 0.33, 7.6], "550 to 600": [5.6, 0.278, 3.0, 0.3, 5.1], "600 to 650": [3.7, 0.248, 1.6, 0.28, 2.6], "650 to 700": [3.4, 0.263, 1.4, 0.3, 1.8], "700 to 750": [4.0, 0.26, 1.5, 0.25, 1.3], "750 to 800": [2.7, 0.161, 0.6, 0.16, 1.1], "800 to 850": [0.7, 0.059, 0.0, 0.06, 0.3]}}, "dielectric_response": {"method": "Perturbation theory in r²SCAN+rVV10 by our DFT code, on a shifted 2×2×2 mesh, with the ions' part from the harmonic modes at Γ. One soft mode can dominate that part in a cell, so these are medians over every cell.", "known_error": "These weren't themselves checked against measurements. In 356 oxide cells both constants were a median 2% above those of a method in VASP, whose static constant erred by about 25% against measured oxides. That one was 1.6 to 1.8 times too high for five of nine films with much La or Zr, and only 0.4 to 0.6 of the four highest measured constants, those of Nb₂O₅, SrTa₂O₆, LaLuO₃ and a bismuth borate.", "electronic_dielectric_constant": 4.64, "static_dielectric_constant": 22.4, "mean_born_charges_e": {"Hf": 5.07, "O": -2.55, "Zr": 5.13}}, "run_times": ["r²SCAN+rVV10 relaxation, perturbation theory with a field and Allen–Feldman sums in our DFT code, 6 runs (99 to 102 atoms): 589 to 821 s each on 16 vCPUs (AMD EPYC)."]}